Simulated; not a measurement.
{"fragment": "AlI3", "formula": "AlI3", "covered_by": "F*, 21 in the cell, or 15.0 a nm²", "face": "Al₃Ti(110)", "about": "Part of a network of reactions for the thermal atomic layer deposition of Al3Ti on itself. The slab was cut from the crystal at rev-vdW-DF2's lattice (a = 3.833, c = 8.610 Å), and is 8.1 Å thick, with its lowest 57% of atoms held and Al outermost. In rev-vdW-DF2 it had the lowest surface energy of 23 endings of 9 low-index faces that aren't polar, each in its smallest cell, at chemical potentials midway between those of the film's equilibria with its two neighbouring solids. In rev-vdW-DF2's tests of this slab with Cl, CO and an adatom, a finer k-mesh than the energies' moved an energy of adsorption by up to 0.03 eV (1.9%), a wider cell (where the site was the same) by 0.007 eV (0.5%), and more held layers by 0.07 eV (4.5%), where the percentages are of those energies' mean size.", "method": "Plane-wave PAW DFT in our DFT code. rev-vdW-DF2 made the structures and vibrations, from starts that learned potentials proposed, and r²SCAN+rVV10, optB88-vdW and RPBE are single points on those structures. optB88-vdW is close kin to rev-vdW-DF2, so their agreement shows little. RPBE has no dispersion, so it binds large fragments too weakly, to the slab and to each other. A star marks what is adsorbed. Energies are electronic, with no zero-point energy unless they say so. PET-MAD ran with D3 dispersion. The slab is Al66Ti18, with its lowest 48 atoms held, in a cell of 1.40 nm² by 27.5 Å, with a dipole correction. Its k-mesh is 2×2 shifted for structures and 3×3 shifted for energies, which are extrapolated from a Gaussian smearing of 0.2 eV. Each energy had a search for lower electronic states. rev-vdW-DF2's also tested for a magnet, and the other methods have spin only where it found one. In a bond or a structure the slab's atoms are marked (s) and the layer's (l), and z is from the slab's highest atom under the layer alone. Atoms count as bonded within 1.22 times the sum of their covalent radii plus 0.1 Å, and hollows of different stacking aren't told apart. Wavenumbers are with the slab held still, so by the reduced mass the stretch of a bond to one of its atoms is too low, by up to about half where that atom is much the lighter. The layer is held still too, so the stretch of a heavy atom's bond to one of its light atoms can be several times too low. The layer's copies are spectators, and whatever the equation names is added to them. Every structure has that same count, which stay whole on the slab but are arranged anew, and its energy is taken against the layer alone, as its own search arranged it, which needn't be the lowest way. What is added can squeeze the spectators into the rest of a small cell, which can cost more than on a wide face at this coverage. Only a metal atom that is added, bare or in a complex, may bond to spectators, and not if one of its ligands is their like. Any other bond to one counts as another species, and so as another step. Whether such a layer would form, or last at a process's temperature, isn't tested here.", "the_layer_alone_in_rev-vdW-DF2": {"copies_by_their_bonds": {"F to 2 Al": 16, "F to 1 Al and 1 Ti": 4, "F to 2 Al and 1 Ti": 1}, "it_rebuilds_the_face": "It moves atoms of the slab by up to about 1.3 Å."}, "known_errors": ["Against 9 binding energies of H, O and small molecules on Ru, Rh and Ir, derived from measurements, the mean absolute error was 0.33 eV (29% of the mean size) in rev-vdW-DF2, 0.49 (43%) in r²SCAN+rVV10, 0.33 (29%) in optB88-vdW and 0.29 (25%) in RPBE. In rev-vdW-DF2, all of them were too strong. RPBE's error is mostly that of NH₃ and two alkanes, which it binds too weakly or not at all. In rev-vdW-DF2, 7 differences between them of over 0.2 eV (0.61 on average) were 25% off, and 100% had the right sign. So rev-vdW-DF2 missed our pass mark (0.2 eV and 25%, with differences under 50% off and 85% right in sign). Trends between faces are barely tested. No measured case had a halogen, a precursor or a large ligand, or was on Mo or a compound.", "In all 26 whole reactions that were checked against tabulated enthalpies (of metal halides, carbonyls and RuO₄), all four methods put the way from the gaseous precursor to the film too far uphill, by a mean 1.6 to 1.9 eV a molecule (47% to 57% of the mean size). Their spread doesn't show this error, and how it's shared among the steps is unknown.", "That check is of clean faces. Among spectators only two values were checked, water's binding among O on Ru and CO's barrier to burning among O on Rh (with 0.44 of a layer, against the measured 0.5), and the mean absolute error was 0.18 eV (20% of the mean size) in rev-vdW-DF2, 0.33 (37%) in r²SCAN+rVV10, 0.18 (21%) in optB88-vdW and 0.27 (30%) in RPBE. These are too few for a pass.", "A lower arrangement may exist. A fragment that is no step's reactant has seldom had such a start.", "Of 161 random states and tops on covered faces, a search twice as long from another seed found one lower by over 0.1 eV for 29 (18%), by 1.12 eV at most, and only a higher one for 25. It found one for 1 of the 2 that had none.", "In 14 random cases with no spin in the narrower cells, VASP's r²SCAN+rVV10 gave the saddles' heights over their two ends within 0.008 eV of this program's on average (1.0% of their mean size), and 0.04 eV at worst."], "search": "The learned potential PET-MAD relaxed 112 starts, and then 144 changes to the lowest. The starts brought the free molecule down onto the layer or into a hole in it, or took its poses from the clean face, so a lower form may lie behind a barrier. Some were set aside, as one of the slab's atoms left its site (21 starts); it broke up (15 starts). Another learned potential relaxed the lowest again. DFT relaxed 6 of the proposed structures.", "reaction": "AlI3(g) → AlI3*", "its_energy_eV": {"covered": {"rev-vdW-DF2": -1.14, "r²SCAN+rVV10": -1.4, "optB88-vdW": -1.3, "RPBE": -0.56, "range": "0.84 eV, 76% of their mean size (0.26 eV without RPBE)", "signs": "agree"}, "clean": {"rev-vdW-DF2": -2.43, "r²SCAN+rVV10": -2.47, "optB88-vdW": -2.38, "RPBE": -1.36}}, "rise_from_the_clean_face_eV": {"rev-vdW-DF2": 1.29, "r²SCAN+rVV10": 1.07, "optB88-vdW": 1.08, "RPBE": 0.79, "range": "0.50 eV, 47% of their mean size (0.22 eV without RPBE)", "signs": "agree"}, "in_rev-vdW-DF2": {"bonded": "no bond to the slab; Al to a spectator's F", "bonded_on_the_clean_face": "Al to 4 Al and 1 Ti; I to 1 Al (×3)", "bonds_to_the_slab_Å": "none, and the nearest contact is 3.55 Å", "own_bonds_Å": {"Al1–I2": 2.52, "Al1–I3": 2.52, "Al1–I4": 2.52}, "bader_charge_e": 0.08, "bader_charges_e": {"Al1": 2.19, "I2": -0.71, "I3": -0.7, "I4": -0.7}, "work_function_eV": {"the_layer_alone": 4.83, "with_it": 6.15}, "wavenumbers_cm-1": "6 12 15 41 41 46 72 73 139 309 372 377", "to_the_nearest_spectators_Å": ["Al1–F(l) 1.87", "I3–F(l) 3.64", "I4–F(l) 3.70"], "structure_Å": "Al1 0.00 0.00 3.52; I2 1.48 1.88 4.31; I3 0.83 -2.34 3.95; I4 -2.48 0.33 3.78; F(l) 0.19 0.17 1.68; F(l) 2.09 -1.62 0.61; F(l) -3.22 2.08 0.60"}, "notes": ["AlI3* is bound differently on the clean face (Al to 4 Al and 1 Ti; I to 1 Al (×3)), so the two faces' values are of unlike states."], "doubts": ["Some of these results are doubtful; see the notes after them."], "notes_on_the_results": {"doubts": ["AlI3*, with the layer, moves an atom of the slab by about 1.69 Å, so it doesn't simply lie on the face as that was cut.", "On PET-MAD 20 of 112 starts of AlI3* broke up, so it may split where it reaches the slab, as most of those starts put it in a ready hole in the layer. Its state is only the lowest that stayed whole.", "In rev-vdW-DF2 1 of 4 starts of AlI3* on the clean face didn't stay as they were. The lowest of those became AlI2* + I*, 0.07 eV below the given state, which may be short-lived.", "On PET-MAD 12 of 112 starts of AlI3* on the clean face broke up, so it may split as it lands. Its state is only the lowest that stayed whole."]}, "run_times": ["a search for a fragment's layers with the learned potential PET-MAD (114 atoms): 4,804 s on 16 vCPUs (AMD EPYC).", "anneals by molecular dynamics, and relaxations with a learned potential, and not DFT (105 atoms): 137 s on one shared H100.", "relaxations with a learned potential, and not DFT, 2 runs (105 to 109 atoms): 1 to 3 s each on one shared H100.", "rev-vdW-DF2 relaxation of a slab in our DFT code, 11 runs (105 to 109 atoms): 86 to 513 s each on 16 vCPUs (AMD EPYC, Intel Xeon).", "rev-vdW-DF2 single point on a slab in our DFT code, with a search for lower electronic states, 4 runs (105 to 109 atoms): 20 to 433 s each on 16 vCPUs (AMD EPYC, Intel Xeon).", "a search for a fragment's poses with the learned potential PET-MAD (88 atoms): 531 s on 16 vCPUs (AMD EPYC).", "a search for a fragment's poses among spectators with the learned potential PET-MAD (109 atoms): 1,073 s on 16 vCPUs (AMD EPYC).", "r²SCAN+rVV10 single point on a slab in our DFT code, with a search for lower electronic states, 2 runs (105 to 109 atoms): 114 to 124 s each on 16 vCPUs (AMD EPYC).", "optB88-vdW single point on a slab in our DFT code, with a search for lower electronic states, 2 runs (105 to 109 atoms): 43 to 81 s each on 16 vCPUs (AMD EPYC, Intel Xeon).", "RPBE single point on a slab in our DFT code, with a search for lower electronic states, 2 runs (105 to 109 atoms): 46 to 60 s each on 16 vCPUs (AMD EPYC, Intel Xeon).", "rev-vdW-DF2 force constants of an adsorbate by finite differences in our DFT code (109 atoms): 284 s on 16 vCPUs (AMD EPYC)."]}